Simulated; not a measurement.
{"formula": "HfAgGe2", "space_group": "P4/nmm", "property": "relaxed structure and formation energy", "method": {"name": "r²SCAN", "program": "dft", "known_error": "On alloys and other crystals with few anions or none in our tests, it missed measured formation enthalpies by 0.05 eV per atom and volumes by 1.5% on average. Its competing phases and elements may have used any of our builds. Put on one zero, their energies agreed within 0.13 meV per atom in nine of ten, but about one magnetic run in fifty ended in another state."}, "notes": ["A learned potential took the relaxation's first steps, and DFT finished it. No distortion of lower symmetry was looked for, except any that an order of spins or orbitals brings, so the crystal may be unstable against one.", "The values with spin–orbit coupling rest on a further run, with no atom moved. All the others leave it out.", "The hull is built from a list of measured and predicted phases of these elements, in the same method. Most of those were relaxed by a learned potential and then loosely by DFT, which in a few left the potential's cell as it was.", "In our tests the cohesive energies of 22 transition metals missed by 0.4 eV per atom on average, and a compound carries its elements' errors in proportion.", "The states at the Fermi level are averaged over about 0.1 eV.", "A label such as Ge1 counts that element's sites, in the structure's order.", "The formation energy is relative to hcp Hf, fcc Ag and diamond Ge.", "Our list of phases has no other structure of this formula, so none was compared."], "values": {"formation_energy_eV_per_atom": -0.283, "energy_above_hull_meV_per_atom": 77, "cohesive_energy_eV_per_atom": 4.53, "band_gap_eV": 0.0, "states_at_fermi_level_per_eV_per_atom": 0.36, "unenhanced_sommerfeld_coefficient_mJ_per_K2_per_mol_of_atoms": 0.85, "density_g_per_cm3": 10.1, "volume_Å3_per_atom": 17.73, "magnetic_order": "none", "formation_energy_with_spin_orbit_eV_per_atom": -0.281, "band_gap_with_spin_orbit_eV": 0.0, "states_at_fermi_level_with_spin_orbit_per_eV_per_atom": 0.37, "dimensions_of_bonding": 3, "is_polar": false, "nearest_neighbours_Å": {"Ag–Ag": 2.72, "Ge–Ge": 2.72, "Ag–Ge": 2.76, "Hf–Ge": 2.8}, "neighbours": {"Hf": "8 Ge (4 at 2.80 and 4 at 2.88 Å) and 4 Ag at 3.28 Å [distorted cuboctahedron]", "Ag": "4 Ag at 2.72 Å, 4 Ge at 2.76 Å and 4 Hf at 3.28 Å [distorted cuboctahedron]", "Ge1": "4 Ge at 2.72 Å and 4 Hf at 2.88 Å", "Ge2": "4 Ag at 2.76 Å and 4 Hf at 2.80 Å"}, "shortest_distances_of_other_pairs_Å": {"Hf–Hf": 3.84}, "lowest_mixture_of_other_formulas": [{"formula": "HfGe2", "space_group": "Cmcm", "share_of_atoms": 0.75, "formation_energy_eV_per_atom": -0.479, "structure_is_from": "the Materials Project"}, {"formula": "Ag", "share_of_atoms": 0.25}], "energy_above_that_mixture_meV_per_atom": 77}, "structure": {"origin_choice": 2, "cell": {"a": 3.844, "c": 9.602}, "sites": [["Hf", "2c", 0.25, 0.25, 0.277], ["Ag", "2a", 0.75, 0.25, 0], ["Ge", "2b", 0.75, 0.25, 0.5], ["Ge", "2c", 0.25, 0.25, 0.7942]], "relaxed_in": "r²SCAN", "before_relaxation": {"source": "a guess, made by putting other elements into another crystal's structure, and relaxing or resizing it with learned potentials", "space_group": "P4/nmm", "origin_choice": 2, "cell": {"a": 3.824, "c": 9.626}, "sites": [["Hf", "2c", 0.25, 0.25, 0.2777], ["Ag", "2a", 0.75, 0.25, 0], ["Ge", "2b", 0.75, 0.25, 0.5], ["Ge", "2c", 0.25, 0.25, 0.7902]]}}, "notes_on_the_results": {"notes": ["The relaxed crystal is itself among the listed phases, one built by analogy with a form of HfCuGe₂.", "No lower state came from starting with parallel or opposed spins."]}, "run_times": {"relaxation_and_ground_state": ["The learned potential PET-MAD, first guess at the structure, which DFT may not use (8 atoms): 8 s on 4 vCPUs (AMD EPYC).", "r²SCAN single point, 9 runs: from 12 s (8 atoms, 256 k-points, light settings) to 75 s (16 atoms, 128 k-points, spin-polarised, light settings) on 4 vCPUs (Intel Xeon), summing to 4.8 min.", "r²SCAN single point, 2 runs (16 atoms, 128 k-points, spin-polarised, light settings): 26 to 36 s each on 16 vCPUs (Intel Xeon).", "r²SCAN relaxation (8 atoms, 256 k-points, 5 steps): 36 s on 4 vCPUs (Intel Xeon).", "r²SCAN relaxation (8 atoms, 600 k-points, 4 steps): 9 s on 16 vCPUs (Intel Xeon).", "r²SCAN single point with band energies (8 atoms, 294 k-points, bands at 160 k-points): 22 s on 4 vCPUs (Intel Xeon).", "r²SCAN single point with density of states (8 atoms, 128 k-points, 1,024-point k-mesh for the density of states): 35 s on 4 vCPUs (Intel Xeon).", "r²SCAN+SOC single point with density of states (8 atoms, 128 k-points, 1,024-point k-mesh for the density of states): 20 s on 16 vCPUs (Intel Xeon).", "Together these used 50 vCPU-minutes."]}}